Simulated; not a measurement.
{"formula": "C8F8", "space_group": "I4_1/a", "property": "spin–orbit splittings at the band edges", "method": {"name": "r²SCAN with spin–orbit coupling", "program": "dft", "known_error": "In our tests on 11 semiconductors with no atom heavier than tellurium, r²SCAN's split-off energies were typically 5% under the measured ones (in Carrier and Wei, arXiv:cond-mat/0403409), while its gaps are usually too narrow, and its spin splittings have had only one test against measurement (Sakano et al., arXiv:1205.3005)."}, "notes": ["The bands, and so the gap, were made self-consistent with spin–orbit coupling, with no atom moved.", "The crystal has an inversion, which with time reversal keeps every level twofold, so no band's spins are split.", "Coordinates of k are in the reciprocal axes of the conventional cell.", "The remaining notes are on the crystal's structure and ground state.", "In a crystal of molecules, the gap in r²SCAN+rVV10 was typically 35 to 45% narrower than by G₀W₀ in our tests."], "values": {"r²SCAN_gap_without_the_coupling_eV": 4.67, "r²SCAN_gap_with_the_coupling_eV": 4.67, "valence_top_at": "Γ", "conduction_bottom_at": "near k = (0.29, 0.54, 0)", "valence_spin_splitting_meV": 0, "valence_spin_splitting_coefficient_α_eV_Å": 0, "conduction_spin_splitting_meV": 0, "conduction_spin_splitting_coefficient_α_eV_Å": 0}, "measured": ["Measured on CF (fluorographene): optical gap 3.8 eV (298 K, sheets dispersed in acetone, band-to-band emission peak, photoluminescence).", "Measured on CF (fluorographene): optical gap 3.1 eV (fluorinated graphene paper, approximate, optical transmission)."], "structure": {"origin_choice": 2, "cell": {"a": 8.367, "c": 21.547}, "sites": [["C", "16f", 0.0244, 0.159, 0.2197], ["C", "16f", 0.0249, 0.1702, 0.3982], ["C", "16f", 0.0255, 0.1706, 0.2892], ["C", "16f", 0.0523, 0.0872, 0.3433], ["F", "16f", 0.0458, 0.0989, 0.4525], ["F", "16f", 0.0882, 0.4383, 0.195], ["F", "16f", 0.1015, 0.4367, 0.6549], ["F", "16f", 0.1237, 0.4133, 0.0595]], "relaxed_in": "r²SCAN+rVV10", "starting_structure": "a measured one from the Crystallography Open Database"}, "ground_state": {"method": "r²SCAN+rVV10", "program": "dft", "energy_above_hull_meV_per_atom": 330, "magnetic_order": "none"}, "notes_on_the_results": {"notes": ["Without the coupling, neither edge is a threefold level that lies clear of the other bands, so no split-off energy is given.", "The remaining notes are on the crystal's structure and ground state.", "Its volume ends 7% smaller than in the measured structure from which it began. The calculation leaves out thermal and zero-point expansion."]}, "run_times": {"this_property": ["r²SCAN single point (64 atoms, 16 k-points): 17 s on 4 vCPUs (Intel Xeon 6975P-C).", "r²SCAN single point (64 atoms, 75 k-points): 16 s on 16 vCPUs (Intel Xeon).", "r²SCAN single point with band energies, 2 runs (64 atoms, 16 k-points): 15 s (bands at 13 k-points) and 27 s (bands at 37 k-points) on 16 vCPUs (Intel Xeon).", "r²SCAN+SOC single point with band energies (64 atoms, 16 k-points, with a search for the band edges over many further k-points): 62 s on 16 vCPUs (Intel Xeon).", "Together these used 33 vCPU-minutes."]}}